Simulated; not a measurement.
{"formula": "BaZnSnS4", "space_group": "Fdd2", "property": "point defect", "of": {"defect": "S vacancy", "site": ["S", "16b", 0.1263, 0.4569, 0.8791]}, "method": {"name": "r²SCAN+rVV10 supercell at one k-point, searched from several starting structures in PBEsol, corrected for its size, and set against HSE06's band edges", "program": "VASP 6.6.1, with our DFT code for the band edges and the permittivity, and pydefect 0.10.1 for the correction", "known_error": "Seven anion vacancies' levels were 0.6 eV from measured ones on average; formation energies were 0.5 eV off for Schottky and Frenkel pairs, nearly all in halides, and a like calculation of neutral oxygen vacancies was 0.8 eV off."}, "notes": ["The remaining notes are on the crystal's structure and ground state.", "The gap in r²SCAN+rVV10 is typically 20 to 30% too narrow, by our tests."], "caution": "Some of these results are doubtful; see the notes after them.", "structure": {"cell": {"a": 21.391, "b": 21.868, "c": 12.689}, "sites": [["Ba", "8a", 0, 0, 0.0034], ["Ba", "8a", 0, 0, 0.5], ["Ba", "16b", 0.001, 0.2482, 0.0019], ["Zn", "16b", 0.0723, 0.1253, 0.2143], ["Zn", "16b", 0.1115, 0.1246, 0.7501], ["Sn", "16b", 0.0701, 0.375, 0.2917], ["Sn", "16b", 0.1132, 0.3757, 0.752], ["S", "16b", 0.0277, 0.3759, 0.6327], ["S", "16b", 0.0327, 0.124, 0.8718], ["S", "16b", 0.0457, 0.1261, 0.3886], ["S", "16b", 0.0482, 0.3742, 0.1083], ["S", "16b", 0.1248, 0.4573, 0.3776], ["S", "16b", 0.1263, 0.4569, 0.8791], ["S", "16b", 0.125, 0.0431, 0.1294], ["S", "16b", 0.1245, 0.0432, 0.6266]], "relaxed_in": "r²SCAN+rVV10", "starting_structure": "a measured one from the Crystallography Open Database"}, "values": {"host_band_gap_eV": 3.42, "stable_charges": [2, 1, 0], "further_charges_may_be_stable": true, "transition_levels": [{"charges": "+2/+1", "above_valence_band_eV": 0.89, "below_conduction_band_eV": 2.52}, {"charges": "+1/0", "above_valence_band_eV": 0.93, "below_conduction_band_eV": 2.48}], "formation_energy_with_fermi_level_at_valence_band_top_eV": {"+2": -0.75, "+1": 0.15, "0": 1.08}, "formation_energy_with_fermi_level_in_mid_gap_eV": 1.08, "growth_for_these_energies": {"favours_the_defect": "most", "chemical_potentials_from_elements_at_0_K_eV": {"S": -0.71}, "in_equilibrium_with": ["the phases into which the crystal would decompose, in its place", "solid BaSnS₃ from the Materials Project", "solid BaSn₂S₃ from the Materials Project", "solid Ba₂SnS₄ from the Materials Project"]}, "opposite_growth": {"chemical_potentials_from_elements_at_0_K_eV": {"S": 0.0}, "in_equilibrium_with": ["the phases into which the crystal would decompose, in its place", "elemental S"], "adds_to_formation_energy_eV": 0.71}, "unpaired_electrons": {"+2": 0, "+1": 1, "0": 0}, "capture_of_a_carrier": {"charge_before": 1, "captures": "electron", "zero_phonon_line_eV": 2.48, "relaxation_energy_eV": 0.75, "mean_phonon_energy_meV": 27, "huang_rhys_factor": 28.1, "classical_barrier_to_nonradiative_capture_eV": 1.01, "emission_peak_if_radiative_eV": 1.74, "emission_width_at_300_K_eV": 0.48}}, "ground_state": {"method": "r²SCAN+rVV10", "program": "our DFT code", "energy_above_hull_meV_per_atom": 10, "magnetic_order": "none"}, "notes_on_the_results": {"notes": ["Charges from +2 to 0 were calculated, in a supercell of 56 atoms whose images lie 12.4 Å apart. There, at one mean-value k-point, away from Γ, VASP relaxed nine defect structures with PBEsol, and then, with r²SCAN+rVV10, the best at each charge that the defect held. A relaxation stops, often at its first step in the second functional, once it is predicted to gain under 4 meV more in the first or 8 meV in the second, and that gain is counted. One that runs out of steps may have up to 50 meV left. The size correction (after Kumagai and Oba) uses a static permittivity of 7.5 to 9.1 by axis. Of three sites it is on the one that is lowest at a charge of +2, by 0.37 and 0.42 eV in PBEsol. Its other charges were started only there, and on another site its levels may differ. Of the eight sites that S has, only three were calculated.", "Aligned by the mean electrostatic potential, HSE06's valence-band top lies 0.41 eV below r²SCAN+rVV10's, and its conduction-band bottom 0.24 eV above r²SCAN+rVV10's, whose gap is 2.76 eV with the supercell's settings. These values leave out spin–orbit coupling, which narrows the ground state's gap by 0.02 eV. Unless it is said below, a deep level stays put while those edges move, so its depth changes by that edge's shift.", "At a charge of +2, one Sn atom nearby moves 1.2 Å away from the site, and then has 4 S at 2.31 to 2.65 Å. At a charge of +1, with one unpaired electron and 75% of the atoms' spin on one Sn and two S, one Zn atom nearby moves 1.0 Å away from the site, and then has 3 S at 2.22 to 2.30 Å. At a charge of 0, its nearest Zn (at first 2.38 Å away) moves about 0.9 Å outwards, and its nearest Sn (at first 2.42 Å away) moves about 0.55 Å inwards.", "These energies put the crystal 10 meV per atom above its competing phases of other formulas, which is within the functional's error, so it is taken as level with them, which narrows the chemical potentials' range or fixes them.", "At a charge of +1 the defect can capture an electron from the conduction-band bottom, which frees 2.48 eV. The atoms then move, by 5.5 amu^½ Å in mass-weighted distance, and give 0.75 eV to phonons, so the emission peaks at 1.74 eV. Of that relaxation, 0.14 eV is the correction for the cell's size, mostly for the ions' polarisation beyond it. The motion and its forces are only those within the cell. By the forces that set off that motion, the phonons' mean energy is 27 meV, and so the Huang–Rhys factor is 28. That makes the band 0.33 eV wide at half its height in the cold, and 0.48 eV at 300 K. The two states' parabolas cross 1.0 eV up, which is the classical barrier to capture without light. Any error in HSE06's gap passes into these energies. Stiff modes rule the phonons' mean energy, so the Huang–Rhys factor is a lower bound. The electron is taken from its band's edge, though by this method it first traps itself in this crystal, by 0.52 eV, which would lower the zero-phonon line by as much. In our tests in GaN, this method's emission peaks were 0.15 to 0.9 eV too low.", "No run was made at a negative charge, since the search stops where PBEsol shows no level of the defect's own for more electrons, so such a state isn't ruled out.", "A separate search, for the crystal's doping limits, found this defect lower, with a formation energy at the valence-band top of 6.82 eV at a charge of −2, though perhaps on another site. So a stable charge or a level may be missing or wrong here.", "With the Fermi level less than 0.37 eV above the valence-band top its energy is below zero, so it would form until it had pushed the Fermi level back.", "The charge +1 is stable by only 0.02 eV, which is within this method's error, so it may not be stable at all. Only the nearest neighbours are listed, so longer bonds may be left out. HSE06 often makes so wide a gap too narrow, by a few tenths of an eV or, in the widest, by over 2 eV, so levels may lie further from one edge or both than is given, and one just inside the true gap may be missed. The edges' error also passes into the formation energies of charged states, and of those with a shallow or localised carrier."]}, "run_times": {"this_property": ["Our DFT code, r²SCAN single point, 2 runs (56 atoms): 15 s (2×2×2 k-mesh) and 43 s (3×3×3 k-mesh) on 16 vCPUs (AMD EPYC).", "Our DFT code, r²SCAN single point with band energies, 2 runs (56 atoms, 2×2×2 k-mesh): 27 s (bands at 4 k-points) and 60 s (bands at 35 k-points) on 16 vCPUs (AMD EPYC).", "Our DFT code, HSE06 single point with band energies (56 atoms, 4 k-points, bands at 1 k-point): 11 min on 32 vCPUs (Intel Xeon).", "Our DFT code, r²SCAN single point with band energies (56 atoms, 3×3×3 k-mesh, bands at 4 k-points): 83 s on 16 vCPUs (Intel Xeon).", "Our DFT code, r²SCAN DFPT Γ-point phonons, permittivity and Born charges with their ground state (56 atoms, 16 k-points, further k-points of its own for the field's response): 20 min on 16 vCPUs (Intel Xeon).", "pydefect, finite-size charge corrections, 9 runs: 2 to 3 s each on 4 vCPUs (Intel Xeon), summing to 19 s.", "Its runs, timed or not, include those on the perfect crystal, and any on an element, but not those behind its hull of competing phases."]}}